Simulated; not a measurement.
{"formula": "Na2ZnSi", "space_group": "Cmcm", "property": "Bader charges", "method": {"name": "r²SCAN, with Bader's analysis of the density", "program": "our DFT code", "known_error": "In our tests on over 100 crystals, our DFT code's and VASP's mean charges of an element differed by 0.01 e in the median, and by about 0.3 e at most, in perchlorates, where our DFT code's match a calculation with all the electrons."}, "notes": ["A Bader charge is not an oxidation state: in a salt it's usually smaller, and in an alloy it also counts how the atoms share the space.", "Our own script averages the atoms' charges, and gives any maximum of the density on a bond between two like atoms of a non-metal or metalloid to those atoms.", "Electrons between the atoms, as in an electride, count as an atom's unless the density has a maximum there."], "caution": "The crystal's structure or ground state is in some doubt; see the notes after the results.", "values": {"mean_charges_e": {"Na": 0.8, "Zn": -0.3, "Si": -1.3}, "mean_basin_volumes_Å3": {"Na": 10.8, "Zn": 26.4, "Si": 42.3}}, "structure": {"cell": {"a": 9.115, "b": 7.318, "c": 5.415}, "sites": [["Na", "8g", 0.1736, 0.3587, 0.25], ["Zn", "4a", 0, 0, 0], ["Si", "4c", 0, 0.7377, 0.25]], "relaxed_in": "r²SCAN", "starting_structure": "a calculated one, made by putting other elements into a structure from the Materials Project or the Crystallography Open Database and relaxing it with the learned potential PET-OMat"}, "ground_state": {"method": "r²SCAN", "program": "our DFT code", "energy_above_hull_meV_per_atom": 0, "magnetic_order": "none"}, "notes_on_the_results": {"notes": ["The remaining notes are on the crystal's structure and ground state.", "The ground state's bands, in r²SCAN, touch or overlap only slightly, and that functional can close a real gap."]}, "run_times": {"this_property": ["Our DFT code, r²SCAN single point with Bader charges (8 atoms, 490 k-points): 31 s on 4 vCPUs (Intel Xeon)."]}}